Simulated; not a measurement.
{"formula": "CuI", "space_group": "P6_3mc", "property": "second-order optical susceptibility", "method": {"name": "r²SCAN perturbation theory to third order, for the electrons at low frequency with the ions held, on the structure from r²SCAN+rVV10", "program": "The DFT code for the response for the crystal's structure, with our own scripts for the figures over directions", "known_error": "In our tests on 17 crystals with gaps over 1.5 eV in r²SCAN, a main entry was typically 15% from the one measured with infrared light and at worst 3 times it, in NaNO₂, and small entries were far rougher."}, "notes": ["The response has local fields but no excitons, and keeps r²SCAN's own gap, which is about 1.8 eV on its k-mesh, though a mesh can miss the band edges.", "d is half of χ⁽²⁾, in Voigt's notation with x along a and z along c. Symmetry, and Kleinman's at low frequency, gives the entries that aren't listed, and all change sign in the inverted crystal.", "A powder's d is Kurtz and Perry's root mean square over orientations, which ignores phase matching. The largest d is a size, without its sign.", "Copper's filled 3d levels lie too high in r²SCAN, which often makes the gap far too narrow, so the electrons' response may be several times too large.", "The values leave out spin–orbit coupling.", "The remaining notes are on the crystal's structure and ground state.", "r²SCAN binds monovalent Cu in halides too weakly against divalent Cu and the metal, by 0.3 to 0.5 eV for each Cu atom in our tests against measurement. So it makes the real CuCl, CuBr and CuI unstable, and halides with less Cu too stable.", "r²SCAN+rVV10 puts Cu's and Ag's filled d levels too high, so such a compound's gap is typically 1 to 2 eV too narrow, and can close.", "With spin–orbit coupling a gap in r²SCAN+rVV10 is usually too narrow, so it needn't be nearer the real one than the gap without."], "caution": "The crystal's structure or ground state is in some doubt; see the notes after the results.", "values": {"powder_d_pm_per_V": 2.74, "largest_d_with_pump_and_harmonic_polarised_alike_pm_per_V": 3.17, "light_polarised_for_that_d": "at θ = 58° from z, at any φ", "d_pm_per_V": {"d31": 2.89, "d33": -0.94}, "refractive_indices_for_light_polarised": {"across c": 2.374, "along c": 2.406}, "miller_ratio_pm_per_V": 0.027}, "measured": ["Measured on CuI (phase not stated): refractive index 2.346 (at 589 nm, cubic form).", "Measured on CuI (F-43m): refractive index 2.437 (at 488 nm).", "Measured on CuI (F-43m): refractive index 2.346 (at 589.3 nm).", "Measured on CuI (cubic, F-43m): refractive index 2.346 (at 589 nm)."], "structure": {"cell": {"a": 4.212, "c": 6.958}, "sites": [["Cu", "2b", "1/3", "2/3", 0], ["I", "2b", "1/3", "2/3", 0.3711]], "relaxed_in": "r²SCAN+rVV10", "starting_structure": "a calculated one from the Materials Project"}, "ground_state": {"method": "r²SCAN+rVV10", "program": "dft", "energy_above_hull_meV_per_atom": 28, "magnetic_order": "none"}, "notes_on_the_results": {"notes": ["Miller's ratio is the powder's d over the cube of the mean linear susceptibility. The run bounds its own numerical error at 0.01 pm/V in an entry of d, which leaves out the errors of the cutoff and the PAW data.", "The structure was relaxed with older ones.", "The remaining notes are on the crystal's structure and ground state.", "Another structure of this formula, one from the Materials Project in space group P3m1, lies 14 meV per atom below the crystal."]}, "run_times": {"this_property": ["r²SCAN DFPT Raman tensors and χ⁽²⁾ with their ground state (4 atoms, 144 k-points, further k-points of its own for the field's response): 56 s on 16 vCPUs (Intel Xeon)."]}}